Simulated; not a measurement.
{"reaction": "Ni(mmp)2 → Ni(mmp) + mmp", "what": "Loss of mmp from bis(1-methoxy-2-methyl-2-propoxo)nickel as a radical, in the gas", "ligands": {"mmp": "1-methoxy-2-methyl-2-propoxo"}, "about": "Each species is calculated as one uncharged molecule in vacuum, in its lowest form found, whatever its form in a real solid, liquid or vapour. Molecules are chosen to fill series, and some have never been made.", "series": ["Loss of mmp from M(mmp)2 as a radical, in the gas", "Loss of X from NiX2 as a radical, in the gas"], "method": {"program": "The DFT code, in Gaussian basis sets, with all electrons and scalar relativity (X2C).", "structures": "Shapes, conformers and spins were searched with the learned potential OrbMol-v2. The lowest few of each spin were then relaxed in PBE0-D3(BJ), which also gave the harmonic vibrations. That used x2c-TZVPPall on C and H, and the energies' basis on other atoms.", "energies": "Single points on those structures, each with a search for lower electronic states, in x2c-TZVPPall (quadruple zeta from K on) with added diffuse functions, and with no counterpoise correction. Open shells are unrestricted, and so is a singlet where that lowers it. Each species has the spin that is lowest in ωB97M-V, which is the main method. ωB97M(2) is a double hybrid. Its second-order term can fail badly for a partly filled d shell, above all in the first row.", "thermal_terms": "An ideal gas at 1 bar, of rigid rotors with PBE0-D3(BJ)'s unscaled harmonic vibrations. The entropy of modes under about 100 cm⁻¹ is damped by Grimme's formula. Only one conformer counts, so entropies and free energies of floppy molecules are rough. All the methods share these terms, and the spin–orbit shift.", "charges_and_bond_orders": "Intrinsic charges and spin populations come from the DFT code's own form of intrinsic atomic orbitals, and bond orders are Wiberg–Mayer indices in similar orbitals.", "spin_orbit_coupling": "Only degenerate radicals' first-order lowering is counted, from their PBE0 orbitals, or for a free atom from the DFT code's built-in PBE atom."}, "check_against_measurements": "This reaction counts as unchecked, as the check had too few cases like it. On 30 measured transition metals' bond enthalpies (nearly all to F, Cl or methyl, and none of them to Zr or Hf), ωB97M-V is off by a mean of 18 kJ/mol (4.8%), and passes the marks that were set beforehand.", "check_of_the_search": "Of 139 random reactions that were searched again, with 2.5 times the effort and other random starts, 0 of 263 species and 2 of 32 saddles came out over 4 kJ/mol lower. The largest fall in a barrier was 41 kJ/mol (13%). The reaction enthalpies moved by a mean of 0.1 kJ/mol (0.04%). That leaves out 1 whose repeat hadn't ended.", "products_less_reactants": {"enthalpy_at_298_K_kJ_per_mol": {"ωB97M-V": 415.6, "PBE0-D3(BJ)": 403.8, "r²SCAN-D4": 417.2, "ωB97M(2)": 401.8}, "agreement": "The 4 values agree on its sign. They span 15 kJ/mol, or 4% of ωB97M-V's.", "its_parts_kJ_per_mol": {"ωB97M-V electronic energy": 426.9, "spin–orbit shift": 0.0, "PBE0-D3(BJ) zero-point energy": -12.1, "heating to 298 K": 0.9}, "PBE0-D3(BJ)_entropy_at_298_K_J_per_mol_K": 214, "ωB97M-V_Gibbs_energy_at_1_bar_kJ_per_mol": {"298 K": 352, "500 K": 306, "700 K": 261}, "D3(BJ)_dispersion's_part_of_PBE0's_value_kJ_per_mol": 17.2}, "the_broken_bond_in_PBE0-D3(BJ)": {"ligand": "mmp", "binds": "by 2 of its 2 possible donor atoms", "distances_Å": {"Ni–O": [1.812, 2.097]}, "sum_of_those_bonds'_orders": 0.68, "ligand's_intrinsic_charge_e": -0.6, "ligand's_Bader_charge_e": -0.61, "electronic_energy_to_part_the_unrelaxed_fragments_kJ_per_mol": 447, "their_relaxation_afterwards_kJ_per_mol": {"the rest": -8, "the ligand": -23}}, "ceilings_on_the_rate": {"method": "A rough ceiling, as no path was searched: the equilibrium constant, times the rate at which the two products would rejoin if every collision of hard spheres 5 Å across did so, and at most kT/h. A barrier to rejoining, a change of spin or the need to line up makes the real rate lower, perhaps by powers of ten. It's the forward rate alone, in the high-pressure limit, so a small molecule at a reactor's pressure can be far slower, and a surface far faster. The rates aren't checked against measurements, and an error of 10 kJ/mol changes one 8-fold at 300 °C. The methods share their entropies, whose error can be tenfold too, and isn't in the spread.", "200 °C": {"log10_of_the_rate_per_s": {"ωB97M-V": -24.8, "PBE0-D3(BJ)": -23.5, "r²SCAN-D4": -25.0, "ωB97M(2)": -23.3}, "spread_across_methods_in_powers_of_ten": 1.7, "in_ωB97M-V": {"set_by": "the products' parting", "ΔH_kJ_per_mol": 414, "log10_of_the_prefactor_of_exp(−ΔH/RT)_per_s": 20.9}}, "300 °C": {"log10_of_the_rate_per_s": {"ωB97M-V": -16.8, "PBE0-D3(BJ)": -15.7, "r²SCAN-D4": -16.9, "ωB97M(2)": -15.5}, "spread_across_methods_in_powers_of_ten": 1.4, "in_ωB97M-V": {"set_by": "the products' parting", "ΔH_kJ_per_mol": 413, "log10_of_the_prefactor_of_exp(−ΔH/RT)_per_s": 20.9}}, "400 °C": {"log10_of_the_rate_per_s": {"ωB97M-V": -11.1, "PBE0-D3(BJ)": -10.2, "r²SCAN-D4": -11.3, "ωB97M(2)": -10.1}, "spread_across_methods_in_powers_of_ten": 1.2, "in_ωB97M-V": {"set_by": "the products' parting", "ΔH_kJ_per_mol": 412, "log10_of_the_prefactor_of_exp(−ΔH/RT)_per_s": 20.8}}}, "species": [{"species": "Ni(mmp)2", "name": "bis(1-methoxy-2-methyl-2-propoxo)nickel", "formula": "C10H22NiO4", "spin": "triplet", "⟨S²⟩_in_ωB97M-V": 2.007, "spins_tried": ["singlet", "triplet"], "electronic_energies_of_other_low_spins_over_this_one_kJ_per_mol": {"broken-symmetry singlet (a mixture of spins, with ⟨S²⟩ = 0.54 in ωB97M-V)": {"ωB97M-V": 25.0, "PBE0-D3(BJ)": 24.9, "r²SCAN-D4": 23.4, "ωB97M(2)": 2.6}}, "starts_relaxed": {"by the learned potential": 66, "by DFT, until clearly higher": 4}, "in_PBE0-D3(BJ)": {"bonds_to_the_centre": [{"ligand": "mmp", "count": 2, "binds": "by 2 of its 2 possible donor atoms", "distances_Å": {"Ni–O": [1.812, 2.097]}, "sum_of_those_bonds'_orders": 0.68, "ligand's_intrinsic_charge_e": -0.6}], "angles_degrees": {"O–Ni–O": [84, 96, 180]}, "centre's_charge_e": {"intrinsic": 1.21, "Bader": 1.22}, "centre's_intrinsic_spin_population": 1.65, "dipole_moment_D": 0.01, "highest_filled_level_eV": -6.21, "orbital_gap_eV": 5.06, "zero_point_energy_kJ_per_mol": 836.9, "entropy_at_298_K_J_per_mol_K": 584, "strongest_harmonic_infrared_bands_[cm⁻¹,km/mol]": [[699, 154], [1002, 287], [1154, 203], [1212, 234], [1251, 128]], "atoms_Å": "Ni 0.000 0.000 0.000; O -0.219 -1.258 -1.286; C 0.899 -2.032 -1.603; C 0.450 -3.419 -2.040; C 1.692 -1.355 -2.719; C 1.772 -2.174 -0.353; O 1.890 -0.880 0.223; C 2.568 -0.847 1.462; H 1.298 -4.076 -2.250; H -0.166 -3.875 -1.263; H -0.153 -3.335 -2.945; H 1.037 -1.193 -3.575; H 2.066 -0.386 -2.385; H 2.542 -1.964 -3.040; H 1.284 -2.841 0.369; H 2.769 -2.564 -0.585; H 3.621 -1.109 1.321; H 2.112 -1.546 2.171; H 2.473 0.166 1.845; O 0.220 1.257 1.287; C -0.897 2.033 1.603; C -0.446 3.418 2.042; C -1.691 1.355 2.719; C -1.770 2.176 0.354; O -1.889 0.884 -0.224; C -2.566 0.853 -1.463; H -1.294 4.075 2.254; H 0.169 3.875 1.265; H 0.157 3.333 2.947; H -2.539 1.964 3.041; H -2.065 0.386 2.384; H -1.035 1.191 3.575; H -1.283 2.845 -0.367; H -2.767 2.567 0.587; H -2.110 1.553 -2.171; H -3.619 1.115 -1.323; H -2.471 -0.160 -1.848"}}, {"species": "Ni(mmp)", "name": "(1-methoxy-2-methyl-2-propoxo)nickel", "formula": "C5H11NiO2", "spin": "doublet", "⟨S²⟩_in_ωB97M-V": 0.807, "spins_tried": ["doublet", "quartet"], "starts_relaxed": {"by the learned potential": 50, "by DFT, until clearly higher": 2}, "in_PBE0-D3(BJ)": {"bonds_to_the_centre": [{"ligand": "mmp", "count": 1, "binds": "by 2 of its 2 possible donor atoms", "distances_Å": {"Ni–O": [1.828, 2.016]}, "sum_of_those_bonds'_orders": 0.74, "ligand's_intrinsic_charge_e": -0.62}], "angles_degrees": {"O–Ni–O": [90]}, "centre's_charge_e": {"intrinsic": 0.61, "Bader": 0.62}, "centre's_intrinsic_spin_population": 0.91, "dipole_moment_D": 4.43, "highest_filled_level_eV": -4.93, "orbital_gap_eV": 3.23, "zero_point_energy_kJ_per_mol": 416.2, "entropy_at_298_K_J_per_mol_K": 415, "strongest_harmonic_infrared_bands_[cm⁻¹,km/mol]": [[651, 47], [985, 92], [1138, 139], [1201, 67], [3024, 80]], "atoms_Å": "Ni 0.000 0.000 0.000; O 0.132 0.945 -1.560; C 1.296 0.557 -2.212; C 2.513 1.301 -1.656; C 1.152 0.840 -3.703; C 1.497 -0.956 -2.050; O 1.400 -1.294 -0.655; C 1.449 -2.686 -0.424; H 3.432 1.054 -2.197; H 2.336 2.374 -1.739; H 2.655 1.064 -0.600; H 1.016 1.913 -3.847; H 2.030 0.523 -4.272; H 0.268 0.334 -4.095; H 0.704 -1.489 -2.587; H 2.476 -1.287 -2.413; H 1.392 -2.845 0.652; H 0.614 -3.194 -0.916; H 2.391 -3.096 -0.798"}}, {"species": "mmp", "name": "1-methoxy-2-methyl-2-propoxyl radical", "formula": "C5H11O2", "smiles": "COCC(C)(C)[O]", "spin": "doublet", "⟨S²⟩_in_ωB97M-V": 0.755}], "run_times": ["search over shapes, conformers and spins, with the learned potential OrbMol-v2, 3 runs (18 to 37 atoms): 52 to 691 s each on 4 vCPUs (AMD EPYC).", "PBE0-D3(BJ) relaxations and vibrations, in the DFT code (37 atoms): 4,463 s on 16 vCPUs (AMD EPYC).", "single points in four functionals, with PBE0's charges and bond orders, in the DFT code, 2 runs (37 atoms): 475 to 1,254 s each on 16 vCPUs (AMD EPYC).", "PBE0-D3(BJ) relaxations and vibrations, in the DFT code, 2 runs (18 to 19 atoms): 111 to 578 s each on 8 vCPUs (AMD EPYC).", "single points in four functionals, with PBE0's charges and bond orders, in the DFT code, 2 runs (18 to 19 atoms): 78 to 556 s each on 8 vCPUs (AMD EPYC).", "PBE0-D3(BJ) single points of the two unrelaxed fragments, in the DFT code (19 atoms): 34 s on 16 vCPUs (AMD EPYC)."]}